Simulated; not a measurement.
{"formula": "Rb2Sn(OH)6", "space_group": "R-3", "property": "orbital make-up of the electronic states", "method": {"name": "r²SCAN, with Löwdin's projections of the states", "program": "our DFT code", "known_error": "In our tests on 61 crystals, our DFT code and VASP agreed within 0.05 eV on a centre and 1 point on a share nine times in ten, but another choice of orbitals often changes a share by 10 to 60% of itself, and typically moves a centre by 0.1 eV, or by 0.3 for an early metal's d and 0.7 for a metal's p."}, "notes": ["Our DFT code projects the states on free atoms' orbitals, made orthogonal by Löwdin's method, and our own script averages over energy, so counts and shares are approximate.", "A shell's centre is the mean energy of the middle 80% of its filled states, over all its element's atoms, and its marks are the means around their 10% and 90% points. Its count includes its share of the bonds, so a formally empty shell has one too.", "What a shell has below the lowest energy that is counted, as in the 2s bands of N, O and F, is left out, so its count can be short.", "Energies are from the valence-band top, and states are counted down to −12 eV, or −17 for Rb 4p and Sn 5s. A shell may have gaps between its marks, so its centre is a mean and needn't be a level. Weight in a distant band can pull a mark far out, and the centre too.", "The shares of the highest filled and the lowest empty state are means over any states that are degenerate with them. Those within 0.3 eV can differ, since a flatter band nearby can outweigh that state.", "These states are calculated without spin–orbit coupling, which would split Rb 4p and Sn 5p.", "The remaining notes are on the crystal's structure and ground state.", "The gap in r²SCAN is typically 20 to 30% too narrow, by our tests."], "caution": "Some of these results are doubtful; see the notes after them.", "values": {"filled_shells": {"Rb 4p": {"electrons_per_atom": 6.0, "centre_eV": -8.14, "lower_mark_eV": -8.3, "upper_mark_eV": -7.8}, "Sn 5s": {"electrons_per_atom": 0.7, "centre_eV": -6.19, "lower_mark_eV": -6.7, "upper_mark_eV": -3.0}, "Sn 5p": {"electrons_per_atom": 1.0, "centre_eV": -3.62, "lower_mark_eV": -5.4, "upper_mark_eV": -1.6}, "O 2p": {"electrons_per_atom": 5.1, "centre_eV": -1.8, "lower_mark_eV": -5.2, "upper_mark_eV": -0.2}, "H 1s": {"electrons_per_atom": 0.3, "centre_eV": -4.68, "lower_mark_eV": -6.0, "upper_mark_eV": -3.2}}, "shares_within_0.3_eV_of_the_valence_band_top_percent": {"O 2p": 97, "the rest": 3}, "shares_within_0.3_eV_of_the_conduction_band_bottom_percent": {"Sn 5s": 16, "O 2p": 12, "H 1s": 9, "the rest": 62}, "shares_of_the_highest_filled_state_percent": {"O 2p": 98, "the rest": 2}, "shares_of_the_lowest_empty_state_percent": {"Sn 5s": 16, "O 2p": 10, "H 1s": 9, "the rest": 65}}, "structure": {"cell": {"a": 6.793, "c": 12.818}, "sites": [["Rb", "6c", 0, 0, 0.291], ["Sn", "3a", 0, 0, 0], ["O", "18f", 0.0506, 0.4715, 0.7597], ["H", "18f", 0.0148, 0.5698, 0.8011]], "relaxed_in": "r²SCAN", "starting_structure": "a calculated one, made by putting other elements into a structure from the Materials Project or the Crystallography Open Database and relaxing it with the learned potential PET-OMat"}, "ground_state": {"method": "r²SCAN", "program": "our DFT code", "energy_above_hull_meV_per_atom": 0, "magnetic_order": "none"}, "notes_on_the_results": {"notes": ["The highest energy at which Rb 4p holds most of the states is −7.98 eV, and the next band begins 1.10 eV above that.", "The rest of the states lies in shells that aren't named, such as most elements' outer s, or in no orbital, as between the atoms. At the conduction-band bottom it is so large that the named shells are a poor description. Most metals' empty p shells aren't projected on, so their neighbours' counts and shares take in part of that weight."]}, "run_times": {"this_property": ["Our DFT code, r²SCAN single point with density of states (15 atoms, 5×5×5 k-mesh, 11×11×11 k-mesh for the density of states): 19 s on 16 vCPUs (Intel Xeon)."]}}